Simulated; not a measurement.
{"fragment": "SiH3CH2CHCH2", "formula": "SiC3H8", "face": "IrSi(011)", "about": "Part of a network of reactions for the thermal atomic layer deposition of IrSi on itself. The slab was cut from the crystal at rev-vdW-DF2's lattice (a = 5.556, b = 3.295, c = 6.265 Å), and is 7.4 Å thick, with its lowest 50% of atoms held and Si outermost. In rev-vdW-DF2 it had the lowest surface energy, by only 1 to 3%, of 38 endings of 9 low-index faces that aren't polar, each in its smallest cell, at chemical potentials midway between those of the film's equilibria with its two neighbouring solids. In rev-vdW-DF2's tests of this slab with Cl, CO and an adatom, a finer k-mesh than the energies' moved an energy of adsorption by up to 0.03 eV (1.6%), and more held layers by 0.07 eV (4.1%), where the percentages are of those energies' mean size.", "method": "Plane-wave PAW DFT. rev-vdW-DF2 made the structures and vibrations, from starts that learned potentials proposed, and r²SCAN+rVV10, optB88-vdW and RPBE are single points on those structures. optB88-vdW is close kin to rev-vdW-DF2, so their agreement shows little, and RPBE has no dispersion, so it binds large fragments too weakly. A star marks what is adsorbed. Each fragment is alone in its cell on a clean face, where a film that grows is crowded and rough. Energies are electronic, with no zero-point energy unless they say so. The slab is Ir48Si48, with its lowest 48 atoms held, in a cell of 1.57 nm² by 25 Å, with a dipole correction. Its k-mesh is 2×2 shifted for structures and 2×2 shifted for energies, which are extrapolated from a Gaussian smearing of 0.2 eV. Each energy had a search for lower electronic states. rev-vdW-DF2's also tested for a magnet, and the other methods have spin only where it found one. Free molecules and solids were relaxed in rev-vdW-DF2 too, in cells and meshes of their own, and each method has one cutoff for them and the slab. Atoms count as bonded within 1.22 times the sum of their covalent radii plus 0.1 Å, and hollows of different stacking aren't told apart. Wavenumbers are with the slab held still, so by the reduced mass the stretch of a bond to one of its atoms is too low, by up to about half where that atom is much the lighter.", "search": "The learned potential PET-MAD relaxed 112 starts, which were made by bringing the free molecule down onto the face, so a form that lies behind a barrier isn't among them. It then tried 64 changes to the lowest. Another learned potential relaxed 144 more starts. DFT relaxed 4 of the proposed structures.", "known_errors": ["Against 9 binding energies of H, O and small molecules on Ru, Rh and Ir, derived from measurements, the mean absolute error was 0.33 eV (29% of the mean size) in rev-vdW-DF2, 0.49 (43%) in r²SCAN+rVV10, 0.33 (29%) in optB88-vdW and 0.29 (25%) in RPBE. In rev-vdW-DF2, all of them were too strong. RPBE's error is mostly that of NH₃ and two alkanes, which it binds too weakly or not at all. In rev-vdW-DF2, 7 differences between them of over 0.2 eV (0.61 on average) were 25% off, and 100% had the right sign. So rev-vdW-DF2 missed our pass mark (0.2 eV and 25%, with differences under 50% off and 85% right in sign). Trends between faces are barely tested. No measured case had a halogen, a precursor or a large ligand, or was on Mo or a compound.", "A random 75 early fragments were searched again, about three times as hard and from another seed. In rev-vdW-DF2 that found a state over 0.1 eV lower (3% of a mean formation energy) in 6 of them, by at most 0.8 eV. The larger ones among them had had about 50 to 65 starts on PET-MAD, where later ones have 112."], "first_starts_that_became_something_else_on_PET-MAD": {"SiH2CH2CHCH2* + H*": 22, "SiHCH2CHCH2* + 2 H*": 1, "CH2CHCH2* + SiH2* + H*": 1}, "adsorption_energy_eV": {"reaction": "SiH3CH2CHCH2(g) → SiH3CH2CHCH2*", "rev-vdW-DF2": -1.22, "r²SCAN+rVV10": -1.49, "optB88-vdW": -1.17, "RPBE": -0.18, "range": "1.31 eV, 129% of their mean size (0.32 eV without RPBE)", "signs": "agree"}, "formation_energy_eV": {"reaction": "3 CH4(g) + SiH4(g) → SiH3CH2CHCH2* + 4 H2(g)", "rev-vdW-DF2": 1.82, "r²SCAN+rVV10": 1.91, "optB88-vdW": 1.83, "RPBE": 3.2, "range": "1.38 eV, 63% of their mean size (0.09 eV without RPBE)", "signs": "agree"}, "desorption": {"about": "Whole, by detailed balance with an ideal gas, assuming that every collision sticks with no barrier, on 15 sites a nm². It may react sooner. The adsorbate's atoms vibrate harmonically on a rigid slab, with imaginary modes and those under 50 cm⁻¹ raised to that, which understates the entropy of what is loosely bound.", "°C": [200, 300, 400], "rev-vdW-DF2_zero_point_change_on_adsorbing_eV": 0.03, "free_energy_of_adsorption_at_10_Pa_eV": {"rev-vdW-DF2": [0.17, 0.46, 0.74], "r²SCAN+rVV10": [-0.1, 0.18, 0.46], "optB88-vdW": [0.22, 0.5, 0.78]}, "log10_rate_constant_per_s": {"rev-vdW-DF2": [5.8, 8.0, 9.4], "r²SCAN+rVV10": [2.9, 5.5, 7.4], "optB88-vdW": [6.3, 8.4, 9.8], "range": [3.4, 2.9, 2.4]}, "unbound_at_this_structure_or_too_weakly_bound_for_a_rate_in": ["RPBE"]}, "in_rev-vdW-DF2": {"bonded": "C to 1 Si; C to 1 Ir", "bonds_to_the_slab_Å": {"C1–Si(s)": [1.89], "C4–Ir(s)": [2.21]}, "own_bonds_Å": {"C1–C4": 1.54, "C4–C6": 1.52, "C6–Si9": 1.9, "Si9–H10": 1.49, "Si9–H11": 1.49, "Si9–H12": 1.5}, "bader_charge_e": -0.69, "bader_charges_e": {"C1": -0.65, "C4": -0.08, "C6": -0.65, "Si9": 2.64}, "work_function_eV": {"clean": 4.95, "with_it": 4.81}, "d_band_centre_of_the_bonded_atoms_when_clean_eV": -2.08, "largest_move_of_a_slab_atom_Å": 0.25, "wavenumbers_cm-1": "42 56 111 139 154 170 208 376 460 512 573 624 694 713 794 876 897 922 927 988 1038 1073 1090 1139 1181 1272 1371 1377 2145 2158 2164 2812 2893 2929 2937 2990", "poses_and_their_eV_above_it_on_the_structures_mesh": [["C to 1 Si; C to 1 Ir", 0.0], ["C to 1 Si; C to 1 Ir; H to 1 Si", 0.01], ["C to 1 Si; C to 1 Ir", 0.02]], "structure_Å": "C1 0.00 0.00 1.94; H2 -0.78 -0.40 2.62; H3 0.98 -0.09 2.44; C4 -0.25 1.44 1.47; H5 -1.35 1.59 1.42; C6 0.37 2.53 2.33; H7 1.43 2.31 2.54; H8 0.34 3.51 1.82; Si9 -0.56 2.75 3.97; H10 -0.54 1.50 4.78; H11 0.07 3.86 4.77; H12 -1.98 3.11 3.67; Si(s) 0.12 -0.74 0.21; Ir(s) 0.35 1.58 -0.66"}, "doubts": ["Some of these results are doubtful; see the notes after them."], "notes_on_the_results": {"doubts": ["It has a pose 0.16 eV lower in rev-vdW-DF2 that counts as broken, though its Si–H distance is only 1.95 Å, so its energy depends on where a bond is taken to end.", "In DFT 1 of its 4 starts didn't stay whole, and the lowest of those became SiH2CH2CHCH2* + H*, so this minimum may be a high and short-lived one, whose energy is no guide to how strongly the face binds it."]}, "run_times": ["a search for a fragment's poses with the learned potential PET-MAD (108 atoms): 850 s on 16 vCPUs (AMD EPYC).", "relaxations with a learned potential, and not DFT (108 atoms): 36 s on one shared H100.", "rev-vdW-DF2 relaxation of a slab, 5 runs (96 to 108 atoms): 55 to 421 s each on 16 vCPUs (AMD EPYC, Intel Xeon).", "rev-vdW-DF2 single point on a slab, with a search for lower electronic states, 3 runs (96 to 108 atoms): 29 to 278 s each on 16 vCPUs (AMD EPYC).", "r²SCAN+rVV10 single point on a slab, with a search for lower electronic states, 2 runs (96 to 108 atoms): 116 to 161 s each on 16 vCPUs (AMD EPYC).", "optB88-vdW single point on a slab, with a search for lower electronic states, 2 runs (96 to 108 atoms): 31 to 161 s each on 16 vCPUs (AMD EPYC, Intel Xeon).", "RPBE single point on a slab, with a search for lower electronic states, 2 runs (96 to 108 atoms): 21 to 27 s each on 16 vCPUs (AMD EPYC).", "rev-vdW-DF2 force constants of an adsorbate by finite differences in the DFT code, 2 runs (108 atoms): 627 to 829 s each on 16 vCPUs (AMD EPYC)."]}